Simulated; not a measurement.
{"material": "RhPb on AlGaN₂(0001)", "family": "contacts to nitride semiconductors", "design": {"semiconductor": "AlGaN2", "face": "(0001)", "contact": "RhPb"}, "name": "RhPb on AlGaN₂(0001)", "semiconductor": "AlGaN2", "semiconductor_face": "(0001)", "contact": "RhPb", "contact_structure": "relaxed from COD 1537877", "contact_space_group": "P6/mmm", "spin": "none, so any magnetic order is left out", "terminating_element": null, "segregated_element": null, "method": "Periodic cells of alternating semiconductor and contact, each with two interfaces and its own orientation of the contact, which takes the strain. The learned potential PET-MAD chose each cell's endings and arrangement. Our DFT code then relaxed all but the semiconductor's middle in r²SCAN (PAW, 480 eV). A barrier joins r²SCAN's Fermi level to the bulk's HSE06 band edges through the electrostatic potential in that middle, with spin–orbit coupling in the valence edge. It is the named face's, and the interface energy is the mean of that face's and the opposite one's. The interface energy is against the bulk semiconductor and the strained contact, whose strain energy is the learned potential's, at the chemical potentials given, which are in the middle of any range that is left free, and against the pure element for any added atoms. That with no reservoir has each cell at the potentials that favour it least, of those that the two crystals allow with the difference between the two mixed elements held as given. A relaxation has settled once its forces are under 0.12 eV/Å and the next step promises under 0.03 eV, or once they are under 0.35 eV/Å and two steps have gained under 0.03 eV.", "check_against_measurements": {"summary": "This method failed its comparison with measurements on such contacts. Against published electron barriers of 13 contacts on GaN and AlN, it was 1.16 eV off (root mean square), though studies of n-type and p-type layers differ by more than that among themselves. Within one study, the difference between two contacts was 1.00 eV off, which is worse than the 0.42 eV of predicting none. AlGaN₂, BN, most compounds and interface energies are unchecked. That comparison came before the search was made to favour stoichiometric faces, and a rerun of most of its cases was still worse than predicting none. The calculated gaps of GaN and AlN are 3.15 and 5.61 eV, against a measured 3.43 (Liu et al., MRS Proceedings) and 6.02 (Physical Review B 82, 075208, 2010). So these values are this method's, and aren't known to be a real contact's.", "properties": {}}, "notes": ["across this face the ordered alloy is a stack of pure planes, and each face is tried with only three of its four endings, so which parent compound's layer the contact meets, and a surplus of up to a plane, needn't be a preference", "on this polar face the barrier is rough, as the potential's slope in the semiconductor's middle is followed in a straight line to the face", "every interface is clean and at 0 K; the search lets the outer 3 to 4 Å of each crystal mix, which for a reactive metal can take up most or all of the contact, as that may be only 11 Å thick", "the search is short and can miss the lowest arrangement, and the barriers have no image lowering or band bending", "the k-mesh is shifted to leave out the zone's centre, so states at a band's very edge aren't sampled; a negative barrier means that the Fermi level lies in the band, and its size is rough", "VASP supplied the band edges' small steps from the k-mesh to the true extrema, and the spin–orbit shift", "the two mixed elements' chemical potentials differ as the energies of formation of AlN and GaN do, or as nearly as the contact allows", "in choosing the cells, any more or less N than a stoichiometric face has was priced at whichever end of the semiconductor's range of chemical potentials favours it least", "AlGaN₂ is an ordered crystal, which stands for the alloy with equal parts", "the search could add or remove outer atoms, so the element that meets the contact needn't be the one that usually ends this face"], "electron_barrier_eV": 1.3, "hole_barrier_eV": 2.88, "hse06_band_gap_eV": 4.18, "interface_energy_J_per_m2": 1.46, "interface_energy_with_no_reservoir_J_per_m2": 1.66, "values_are": "means over the cells", "cells_without_a_result": 0, "barrier_standard_error_eV": 0.19, "barrier_standard_error_is": "from the 0.27 eV by which such a contact's cells usually scatter", "chemical_potentials_against_the_elements_eV": {"Al": -2.6, "Ga": -0.65, "N": -0.65, "Rh": -0.15, "Pb": -0.15}, "cells": [{"contact_face": "(10-10)", "contact_strains_percent": [5.8, -4.5], "area_angstrom2": 51.4, "formula": "Al24Ga30N54Pb20Rh20", "electron_barrier_eV": 1.4, "hole_barrier_eV": 2.78, "interface_energy_J_per_m2": 1.81, "rough_electron_barrier_at_the_opposite_face_eV": 3.08, "k_mesh": [6, 4, 1], "largest_force_eV_per_angstrom": 0.107, "relaxation_settled": true, "thickest_mixed_layer_angstrom": 0.0, "contact_atoms": 40, "contact_atoms_over_3.6_angstrom_from_the_semiconductors": 31, "structure_from_the_learned_potential": {"lattice_angstrom": [[0.0, 5.448, 0.0], [-9.436, 0.0, 0.0], [-4.36, 0.393, 40.286]], "species": ["Rh", "Rh", "Rh", "Rh", "Pb", "Pb", "Pb", "Rh", "Pb", "Rh", "N", "N", "N", "N", "N", "N", "Ga", "Ga", "Ga", "Ga", "Ga", "Ga", "N", "N", "N", "N", "N", "N", "Al", "Al", "Al", "Al", "Al", "Al", "N", "N", "N", "N", "N", "N", "Ga", "Ga", "Ga", "Ga", "Ga", "Ga", "N", "N", "N", "N", "N", "N", "Al", "Al", "Al", "Al", "Al", "Al", "N", "N", "N", "N", "N", "N", "Ga", "Ga", "Ga", "Ga", "Ga", "Ga", "N", "N", "N", "N", "N", "N", "Al", "Al", "Al", "Al", "Al", "Al", "N", "N", "N", "N", "N", "N", "Ga", "Ga", "Ga", "Ga", "Ga", "Ga", "N", "N", "N", "N", "N", "N", "Al", "Al", "Al", "Al", "Al", "Al", "N", "N", "N", "N", "N", "N", "Ga", "Ga", "Ga", "Ga", "Ga", "Ga", "Rh", "Rh", "Pb", "Pb", "Pb", "Pb", "Rh", "Rh", "Rh", "Rh", "Pb", "Pb", "Pb", "Pb", "Rh", "Rh", "Pb", "Pb", "Rh", "Rh", "Rh", "Rh", "Pb", "Pb", "Pb", "Pb", "Rh", "Rh", "Pb", "Pb"], "cartesian_positions_angstrom": [[-7.262, 1.521, -14.962], [-2.625, 1.454, -14.96], [-7.523, 4.207, -14.944], [-2.869, 4.124, -14.916], [-0.296, 2.812, -14.03], [-4.98, 2.786, -13.498], [-2.505, 0.07, -12.566], [-7.525, 2.801, -12.528], [-7.598, 0.097, -12.45], [-2.366, 2.78, -12.457], [-1.609, 2.723, -10.503], [-9.392, 5.431, -10.554], [-7.851, 2.732, -10.489], [-4.701, 2.711, -10.575], [-6.342, 5.44, -10.473], [-3.129, 0.001, -10.407], [-0.01, 1.792, -9.944], [-4.744, 4.506, -9.945], [-6.252, 1.818, -9.887], [-3.183, 1.835, -9.82], [-1.514, 4.527, -9.838], [-7.885, 4.516, -9.753], [-0.002, 1.816, -7.923], [-4.723, 4.54, -7.924], [-6.288, 1.818, -7.895], [-1.559, 4.537, -7.88], [-3.148, 1.821, -7.864], [-7.868, 4.532, -7.83], [-4.724, 2.735, -7.327], [-3.152, 5.44, -7.342], [-6.277, 0.002, -7.328], [-0.003, 0.013, -7.31], [-1.564, 2.719, -7.323], [-7.867, 2.705, -7.319], [-6.286, 5.449, -5.426], [-7.866, 2.718, -5.42], [-3.148, 5.445, -5.435], [-4.721, 2.727, -5.425], [-0.003, 0.006, -5.415], [-1.57, 2.723, -5.424], [-7.862, 4.54, -4.769], [-9.438, 1.818, -4.756], [-4.717, 4.541, -4.764], [-6.29, 1.815, -4.764], [-1.576, 4.54, -4.766], [-3.147, 1.814, -4.771], [-7.864, 4.54, -2.798], [-9.436, 1.816, -2.798], [-4.718, 4.54, -2.798], [-6.291, 1.816, -2.798], [-1.573, 4.54, -2.798], [-3.145, 1.816, -2.798], [-6.291, 5.448, -2.226], [-7.864, 2.724, -2.226], [-3.145, 5.448, -2.226], [-4.718, 2.724, -2.226], [0.0, 0.0, -2.226], [-1.573, 2.724, -2.226], [-6.291, 5.448, -0.334], [-7.864, 2.724, -0.334], [-3.145, 5.448, -0.334], [-4.718, 2.724, -0.334], [0.0, 0.0, -0.334], [-1.573, 2.724, -0.334], [-7.864, 4.54, 0.334], [-9.436, 1.816, 0.334], [-4.718, 4.54, 0.334], [-6.291, 1.816, 0.334], [-1.573, 4.54, 0.334], [-3.145, 1.816, 0.334], [-7.864, 4.54, 2.3], [-9.436, 1.816, 2.3], [-4.718, 4.54, 2.3], [-6.291, 1.816, 2.3], [-1.573, 4.54, 2.3], [-3.145, 1.816, 2.3], [-6.291, 5.448, 2.872], [-7.864, 2.724, 2.872], [-3.145, 5.448, 2.872], [-4.718, 2.724, 2.872], [0.0, 0.0, 2.872], [-1.573, 2.724, 2.872], [-6.291, 5.449, 4.78], [-7.87, 2.722, 4.775], [-3.148, 5.449, 4.78], [-4.719, 2.72, 4.768], [-0.001, 0.011, 4.774], [-1.569, 2.722, 4.775], [-7.871, 4.539, 5.412], [-9.437, 1.82, 5.446], [-4.719, 4.528, 5.416], [-6.293, 1.824, 5.42], [-1.567, 4.539, 5.412], [-3.145, 1.824, 5.42], [-7.874, 4.542, 7.378], [-1.562, 4.542, 7.378], [-3.143, 1.825, 7.397], [-6.294, 1.825, 7.399], [-4.718, 4.508, 7.408], [-9.436, 1.827, 7.458], [-3.132, 0.002, 7.887], [-6.305, 0.002, 7.888], [-4.718, 2.68, 7.986], [-9.436, 5.433, 7.959], [-1.592, 2.753, 7.981], [-7.844, 2.753, 7.983], [-3.16, -0.015, 9.76], [-6.282, -0.014, 9.761], [-0.0, 5.453, 9.88], [-1.6, 2.79, 9.913], [-7.843, 2.788, 9.918], [-4.719, 2.648, 9.975], [-4.721, 4.514, 10.228], [-0.005, 1.847, 10.307], [-6.337, 1.718, 10.653], [-3.103, 1.717, 10.654], [-1.614, 4.652, 10.641], [-7.827, 4.65, 10.647], [-2.349, 0.502, 12.848], [-7.058, 0.475, 12.852], [-2.403, 3.228, 13.148], [-6.99, 3.205, 13.154], [-9.418, 0.485, 14.2], [-4.699, 0.489, 14.265], [-7.217, 1.802, 15.456], [-2.489, 1.823, 15.454], [-2.162, 4.617, 15.46], [-6.881, 4.596, 15.473], [-4.686, 3.209, 16.256], [-9.409, 3.206, 16.221], [-7.061, 0.474, 17.936], [-2.314, 0.489, 17.929], [-7.053, 3.19, 17.908], [-2.328, 3.213, 17.902], [-4.695, 3.203, 19.538], [-9.411, 3.205, 19.524], [-7.066, 4.564, 20.392], [-2.333, 4.57, 20.391], [-7.057, 1.843, 20.412], [-2.325, 1.85, 20.389], [-4.697, 0.478, 21.24], [-9.414, 0.48, 21.282], [-7.122, 3.186, 22.889], [-2.265, 3.224, 22.889], [-7.075, 0.45, 22.892], [-2.329, 0.498, 22.867], [-4.699, 0.493, 24.475], [-9.432, 0.473, 24.616]]}, "structure_relaxed_in_r2scan": {"lattice_angstrom": [[0.0, 5.448, 0.0], [-9.436, 0.0, 0.0], [-4.247, 0.348, 40.332]], "species": ["Rh", "Rh", "Rh", "Rh", "Pb", "Pb", "Pb", "Rh", "Pb", "Rh", "N", "N", "N", "N", "N", "N", "Ga", "Ga", "Ga", "Ga", "Ga", "Ga", "N", "N", "N", "N", "N", "N", "Al", "Al", "Al", "Al", "Al", "Al", "N", "N", "N", "N", "N", "N", "Ga", "Ga", "Ga", "Ga", "Ga", "Ga", "N", "N", "N", "N", "N", "N", "Al", "Al", "Al", "Al", "Al", "Al", "N", "N", "N", "N", "N", "N", "Ga", "Ga", "Ga", "Ga", "Ga", "Ga", "N", "N", "N", "N", "N", "N", "Al", "Al", "Al", "Al", "Al", "Al", "N", "N", "N", "N", "N", "N", "Ga", "Ga", "Ga", "Ga", "Ga", "Ga", "N", "N", "N", "N", "N", "N", "Al", "Al", "Al", "Al", "Al", "Al", "N", "N", "N", "N", "N", "N", "Ga", "Ga", "Ga", "Ga", "Ga", "Ga", "Rh", "Rh", "Pb", "Pb", "Pb", "Pb", "Rh", "Rh", "Rh", "Rh", "Pb", "Pb", "Pb", "Pb", "Rh", "Rh", "Pb", "Pb", "Rh", "Rh", "Rh", "Rh", "Pb", "Pb", "Pb", "Pb", "Rh", "Rh", "Pb", "Pb"], "cartesian_positions_angstrom": [[-7.348, 1.571, -15.011], [-2.775, 1.5, -14.989], [-7.602, 4.231, -14.935], [-2.963, 4.169, -14.939], [-0.403, 2.855, -13.905], [-5.069, 2.805, -13.735], [-2.537, 0.106, -12.573], [-7.498, 2.82, -12.511], [-7.64, 0.132, -12.421], [-2.575, 2.814, -12.383], [-1.612, 2.73, -10.502], [-9.393, 5.446, -10.537], [-7.862, 2.741, -10.475], [-4.669, 2.726, -10.582], [-6.341, 5.444, -10.465], [-3.134, 0.01, -10.392], [-0.017, 1.804, -9.928], [-4.741, 4.512, -9.939], [-6.241, 1.828, -9.914], [-3.174, 1.834, -9.799], [-1.519, 4.532, -9.844], [-7.885, 4.522, -9.745], [-0.003, 1.816, -7.912], [-4.722, 4.536, -7.915], [-6.28, 1.821, -7.906], [-1.557, 4.535, -7.877], [-3.145, 1.818, -7.844], [-7.867, 4.534, -7.822], [-4.723, 2.733, -7.319], [-3.15, 5.438, -7.335], [-6.274, 0.006, -7.329], [-0.004, 0.012, -7.305], [-1.563, 2.72, -7.313], [-7.862, 2.706, -7.32], [-6.285, 5.45, -5.424], [-7.862, 2.715, -5.419], [-3.144, 5.442, -5.426], [-4.719, 2.726, -5.417], [0.0, 0.004, -5.41], [-1.567, 2.723, -5.414], [-7.859, 4.538, -4.773], [-9.434, 1.816, -4.758], [-4.716, 4.54, -4.765], [-6.287, 1.814, -4.764], [-1.573, 4.539, -4.765], [-3.145, 1.812, -4.773], [-7.864, 4.54, -2.798], [-9.436, 1.816, -2.798], [-4.718, 4.54, -2.798], [-6.291, 1.816, -2.798], [-1.573, 4.54, -2.798], [-3.145, 1.816, -2.798], [-6.291, 5.448, -2.226], [-7.864, 2.724, -2.226], [-3.145, 5.448, -2.226], [-4.718, 2.724, -2.226], [0.0, 0.0, -2.226], [-1.573, 2.724, -2.226], [-6.291, 5.448, -0.334], [-7.864, 2.724, -0.334], [-3.145, 5.448, -0.334], [-4.718, 2.724, -0.334], [0.0, 0.0, -0.334], [-1.573, 2.724, -0.334], [-7.864, 4.54, 0.334], [-9.436, 1.816, 0.334], [-4.718, 4.54, 0.334], [-6.291, 1.816, 0.334], [-1.573, 4.54, 0.334], [-3.145, 1.816, 0.334], [-7.864, 4.54, 2.3], [-9.436, 1.816, 2.3], [-4.718, 4.54, 2.3], [-6.291, 1.816, 2.3], [-1.573, 4.54, 2.3], [-3.145, 1.816, 2.3], [-6.291, 5.448, 2.872], [-7.864, 2.724, 2.872], [-3.145, 5.448, 2.872], [-4.718, 2.724, 2.872], [0.0, 0.0, 2.872], [-1.573, 2.724, 2.872], [-6.29, 5.451, 4.778], [-7.868, 2.723, 4.772], [-3.146, 5.451, 4.777], [-4.718, 2.722, 4.763], [0.0, 0.013, 4.771], [-1.568, 2.723, 4.773], [-7.87, 4.54, 5.414], [-9.436, 1.822, 5.45], [-4.718, 4.528, 5.42], [-6.291, 1.827, 5.425], [-1.566, 4.54, 5.414], [-3.145, 1.826, 5.424], [-7.874, 4.543, 7.372], [-1.563, 4.544, 7.372], [-3.145, 1.831, 7.395], [-6.291, 1.83, 7.395], [-4.717, 4.512, 7.393], [-9.436, 1.83, 7.445], [-3.135, 0.004, 7.896], [-6.301, 0.003, 7.894], [-4.718, 2.69, 8.012], [-9.436, 5.435, 7.968], [-1.59, 2.754, 7.992], [-7.846, 2.754, 7.995], [-3.161, -0.011, 9.755], [-6.277, -0.011, 9.751], [0.002, 5.443, 9.875], [-1.592, 2.787, 9.914], [-7.846, 2.786, 9.92], [-4.718, 2.655, 9.99], [-4.72, 4.528, 10.282], [-0.002, 1.835, 10.328], [-6.345, 1.711, 10.671], [-3.09, 1.713, 10.672], [-1.618, 4.653, 10.657], [-7.815, 4.652, 10.663], [-2.353, 0.463, 12.845], [-7.044, 0.445, 12.848], [-2.404, 3.19, 13.204], [-6.98, 3.179, 13.211], [-9.414, 0.472, 14.28], [-4.697, 0.452, 14.362], [-7.074, 1.772, 15.513], [-2.35, 1.781, 15.506], [-2.317, 4.593, 15.516], [-7.048, 4.584, 15.526], [-4.693, 3.182, 16.305], [-9.412, 3.182, 16.274], [-7.069, 0.456, 17.996], [-2.329, 0.467, 17.986], [-7.036, 3.167, 17.934], [-2.33, 3.184, 17.923], [-4.69, 3.19, 19.588], [-9.417, 3.19, 19.57], [-7.058, 4.56, 20.407], [-2.321, 4.564, 20.402], [-7.084, 1.845, 20.456], [-2.33, 1.843, 20.431], [-4.709, 0.467, 21.25], [-9.412, 0.464, 21.274], [-7.075, 3.174, 22.892], [-2.321, 3.2, 22.892], [-7.06, 0.427, 22.936], [-2.366, 0.457, 22.896], [-4.671, 0.496, 24.519], [-9.442, 0.445, 24.565]]}}, {"contact_face": "(0001)", "contact_strains_percent": [-4.5, -4.5], "area_angstrom2": 25.7, "formula": "Al12Ga14N24Pb9Rh9", "electron_barrier_eV": 1.2, "hole_barrier_eV": 2.98, "interface_energy_J_per_m2": 1.11, "rough_electron_barrier_at_the_opposite_face_eV": 2.64, "k_mesh": [6, 6, 1], "largest_force_eV_per_angstrom": 0.105, "relaxation_settled": true, "thickest_mixed_layer_angstrom": 0.0, "contact_atoms": 18, "contact_atoms_over_3.6_angstrom_from_the_semiconductors": 12, "structure_from_the_learned_potential": {"lattice_angstrom": [[0.0, 5.448, 0.0], [-4.718, -2.724, 0.0], [1.591, 2.717, 36.481]], "species": ["Pb", "Pb", "Rh", "Rh", "Rh", "Pb", "Ga", "Ga", "N", "N", "N", "Al", "Al", "Al", "N", "N", "N", "Ga", "Ga", "Ga", "N", "N", "N", "Al", "Al", "Al", "N", "N", "N", "Ga", "Ga", "Ga", "N", "N", "N", "Al", "Al", "Al", "N", "N", "N", "Ga", "Ga", "Ga", "N", "N", "N", "Al", "Al", "Al", "Ga", "N", "N", "N", "Ga", "Ga", "Pb", "Pb", "Rh", "Rh", "Rh", "Pb", "Pb", "Pb", "Rh", "Rh", "Rh", "Pb"], "cartesian_positions_angstrom": [[-4.714, -0.912, -14.002], [-3.142, 1.813, -14.002], [-3.925, 0.447, -11.642], [-1.572, 1.82, -11.644], [-3.937, 3.171, -11.645], [-1.572, 4.537, -11.429], [-3.146, 1.811, -9.765], [-4.718, -0.914, -9.765], [0.0, 1.815, -7.889], [-3.146, 1.815, -7.889], [-1.573, 4.538, -7.874], [-0.05, 5.418, -7.314], [-1.573, 2.78, -7.315], [-3.095, -0.03, -7.314], [-3.154, 0.004, -5.425], [0.006, 0.005, -5.425], [-1.574, 2.716, -5.425], [-4.719, -0.907, -4.756], [-1.574, 4.541, -4.77], [-3.146, 1.816, -4.756], [-4.718, -0.908, -2.798], [-1.573, 4.54, -2.798], [-3.145, 1.816, -2.798], [-3.145, 0.0, -2.226], [0.0, 0.0, -2.226], [-1.573, 2.724, -2.226], [-3.145, 0.0, -0.334], [0.0, 0.0, -0.334], [-1.573, 2.724, -0.334], [-4.718, -0.908, 0.334], [-1.573, 4.54, 0.334], [-3.145, 1.816, 0.334], [-4.718, -0.908, 2.3], [-1.573, 4.54, 2.3], [-3.145, 1.816, 2.3], [-3.145, 0.0, 2.872], [0.0, 0.0, 2.872], [-1.573, 2.724, 2.872], [-3.149, -0.001, 4.784], [-0.001, 0.004, 4.784], [-1.572, 2.724, 4.784], [-4.719, -0.907, 5.416], [-1.574, 4.541, 5.405], [-3.146, 1.817, 5.405], [-3.145, 1.816, 7.4], [-1.572, -0.907, 7.4], [0.0, 1.816, 7.445], [0.0, 5.432, 7.927], [-1.587, 2.734, 7.927], [-3.131, 0.009, 7.927], [-4.72, -0.907, 10.278], [-1.59, 2.736, 9.87], [-4.719, 2.706, 9.87], [-3.13, 0.011, 9.871], [-3.146, 1.819, 10.561], [-1.574, -0.905, 10.562], [-3.115, 1.806, 13.288], [-1.543, 4.53, 13.289], [-2.334, 0.448, 15.562], [-2.332, 3.172, 15.566], [-4.692, 1.813, 15.564], [-4.692, -0.914, 15.552], [-3.12, 1.807, 17.87], [-1.548, 4.532, 17.87], [-2.338, 0.446, 20.166], [-4.695, 1.81, 20.169], [-2.335, 3.169, 20.171], [-4.696, -0.917, 20.212]]}, "structure_relaxed_in_r2scan": {"lattice_angstrom": [[0.0, 5.448, 0.0], [-4.718, -2.724, 0.0], [1.586, 2.722, 36.352]], "species": ["Pb", "Pb", "Rh", "Rh", "Rh", "Pb", "Ga", "Ga", "N", "N", "N", "Al", "Al", "Al", "N", "N", "N", "Ga", "Ga", "Ga", "N", "N", "N", "Al", "Al", "Al", "N", "N", "N", "Ga", "Ga", "Ga", "N", "N", "N", "Al", "Al", "Al", "N", "N", "N", "Ga", "Ga", "Ga", "N", "N", "N", "Al", "Al", "Al", "Ga", "N", "N", "N", "Ga", "Ga", "Pb", "Pb", "Rh", "Rh", "Rh", "Pb", "Pb", "Pb", "Rh", "Rh", "Rh", "Pb"], "cartesian_positions_angstrom": [[-4.713, -0.904, -13.976], [-3.146, 1.81, -13.976], [-3.914, 0.444, -11.625], [-1.572, 1.835, -11.618], [-3.948, 3.168, -11.619], [-1.572, 4.54, -11.367], [-3.148, 1.811, -9.76], [-4.714, -0.903, -9.76], [-0.0, 1.816, -7.873], [-3.146, 1.816, -7.873], [-1.573, 4.54, -7.878], [-0.051, 5.419, -7.32], [-1.573, 2.782, -7.32], [-3.095, -0.029, -7.319], [-3.151, 0.003, -5.418], [0.006, 0.003, -5.419], [-1.573, 2.717, -5.419], [-4.718, -0.908, -4.763], [-1.572, 4.54, -4.773], [-3.145, 1.816, -4.763], [-4.718, -0.908, -2.798], [-1.573, 4.54, -2.798], [-3.145, 1.816, -2.798], [-3.145, 0.0, -2.226], [0.0, 0.0, -2.226], [-1.573, 2.724, -2.226], [-3.145, 0.0, -0.334], [0.0, 0.0, -0.334], [-1.573, 2.724, -0.334], [-4.718, -0.908, 0.334], [-1.573, 4.54, 0.334], [-3.145, 1.816, 0.334], [-4.718, -0.908, 2.3], [-1.573, 4.54, 2.3], [-3.145, 1.816, 2.3], [-3.145, 0.0, 2.872], [0.0, 0.0, 2.872], [-1.573, 2.724, 2.872], [-3.144, 0.0, 4.772], [0.001, -0.001, 4.772], [-1.572, 2.724, 4.773], [-4.717, -0.908, 5.425], [-1.572, 4.54, 5.428], [-3.145, 1.816, 5.428], [-3.143, 1.815, 7.4], [-1.571, -0.908, 7.4], [0.002, 1.815, 7.394], [0.002, 5.454, 7.962], [-1.565, 2.72, 7.96], [-3.15, -0.004, 7.962], [-4.715, -0.91, 10.642], [-1.559, 2.717, 9.862], [-4.716, 2.732, 9.865], [-3.152, -0.006, 9.865], [-3.141, 1.816, 10.493], [-1.57, -0.911, 10.493], [-3.127, 1.818, 13.213], [-1.558, 4.534, 13.213], [-2.35, 0.446, 15.476], [-2.335, 3.17, 15.466], [-4.702, 1.821, 15.478], [-4.702, -0.911, 15.435], [-3.127, 1.816, 17.781], [-1.559, 4.533, 17.781], [-2.355, 0.444, 20.089], [-4.703, 1.826, 20.091], [-2.332, 3.168, 20.08], [-4.702, -0.911, 20.078]]}}], "notes_on_the_results": {"notes": ["the search could add or remove atoms at the chemical potentials given, as if from a reservoir, and the interface energy includes what that gained; had the two crystals been their only source, with pure elements left over or the alloy's proportions shifted, the same cells would give 1.66 J/m², or less if those elements reacted in turn"]}, "run_times": ["structure search with the learned potential PET-MAD, 2 runs (68 to 148 atoms): 361 to 618 s each on 16 vCPUs (AMD EPYC).", "r²SCAN relaxation in our DFT code, 2 runs (68 to 148 atoms): 153 to 377 s each on 16 vCPUs (AMD EPYC).", "r²SCAN single point in our DFT code (148 atoms): 693 s on 16 vCPUs (AMD EPYC).", "r²SCAN single point in our DFT code (68 atoms): 56 s on 16 vCPUs (AMD EPYC)."]}